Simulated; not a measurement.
{"step": "Ni(CH2CHCH2)(Cp)* + H* → Ni(Cp)* + CH3CHCH2*", "abbreviations": {"Cp": "cyclopentadienyl, C5H5"}, "face": "NiSi₂(111)", "about": "Part of a network of reactions for the thermal atomic layer deposition of NiSi2 on itself. The slab was cut from the crystal at rev-vdW-DF2's lattice (a = 5.437 Å), and is 10.9 Å thick, with its lowest 50% of atoms held and Si outermost. In rev-vdW-DF2 it had the lowest surface energy of 18 endings of 9 low-index faces that aren't polar, each in its smallest cell, at chemical potentials midway between those of the film's equilibria with its two neighbouring solids. In rev-vdW-DF2's tests of this slab with Cl, CO and an adatom, a finer k-mesh than the energies' moved an energy of adsorption by up to 0.02 eV (2.5%), a wider cell (where the site was the same) by 0.009 eV (1.1%), and more held layers by 0.01 eV (1.2%), where the percentages are of those energies' mean size.", "method": "Plane-wave PAW DFT in our DFT code. rev-vdW-DF2 made the structures and vibrations, from starts that learned potentials proposed, and r²SCAN+rVV10, optB88-vdW and RPBE are single points on those structures. optB88-vdW is close kin to rev-vdW-DF2, so their agreement shows little, and RPBE has no dispersion, so it binds large fragments too weakly. A star marks what is adsorbed. Each fragment is alone in its cell on a clean face, where a film that grows is crowded and rough. Energies are electronic, with no zero-point energy unless they say so. The slab is Ni36Si72, with its lowest 54 atoms held, in a cell of 1.15 nm² by 30 Å, with a dipole correction. Its k-mesh is 2×2 shifted for structures and 3×3 shifted for energies, which are extrapolated from a Gaussian smearing of 0.2 eV. Each energy had a search for lower electronic states. rev-vdW-DF2's also tested for a magnet, and the other methods have spin only where it found one. Wavenumbers are with the slab held still, so by the reduced mass the stretch of a bond to one of its atoms is too low, by up to about half where that atom is much the lighter. Reactants and products are each at their lowest found, and apart, from runs that aren't among those timed here. For a metal complex that any cycle doses, a whole silane, H2, O2, O3 and N2O, that is only among the forms in which it lands from the gas. Atoms count as bonded within 1.22 times the sum of their covalent radii plus 0.1 Å, and hollows of different stacking aren't told apart.", "search": "The learned potential PET-MAD began 64 scans, and refined the lowest. Another learned potential climbed from 32 copies of the lowest tops. DFT tried 2 of the lowest paths, and a lower one may exist. Moves between sites and conformers are taken to be faster than the step. One calculator jumped between all these structures, which is the likely cause of any warning on its trajectory's energy.", "known_errors": ["Against 15 barriers of small molecules on Ru, Rh, Ir and NiAl, derived from measurements (three are those of functionals that match molecular beams, one of them RPBE), the mean absolute error was 0.41 eV (46% of the mean size) in rev-vdW-DF2, 0.50 (55%) in r²SCAN+rVV10, 0.35 (39%) in optB88-vdW and 0.16 (18%) in RPBE. On average rev-vdW-DF2 put the 7 from the gas 0.56 eV (77%) too low, the 5 splittings on the surface 0.29 eV (31%) too low and the 3 recombinations 0.28 eV (22%) too high. In rev-vdW-DF2, 29 differences between them of over 0.2 eV (0.87 on average) were 58% off, and 86% had the right sign. So rev-vdW-DF2 missed our pass mark (0.2 eV and 25%, with differences under 50% off and 85% right in sign). RPBE met it. Trends between faces are barely tested. No measured case had a halogen, a precursor or a large ligand, or was on Mo or a silicide.", "In all 26 whole reactions that were checked against tabulated enthalpies (of metal halides, carbonyls and RuO₄), all four methods put the way from the gaseous precursor to the film too far uphill, by a mean 1.6 to 1.9 eV a molecule (47% to 57% of the mean size). Their spread doesn't show this error, and how it's shared among the steps is unknown.", "A random 162 steps were searched again on PET-MAD alone, about three times as hard and from another seed. In rev-vdW-DF2 its top was over 0.1 eV lower (about 14% of a typical barrier) in 24, and that much higher in 11. Only 10 of the lower ones were converged saddles that lead to the products, and those were at most 0.5 eV lower.", "As a test of the program alone, VASP made r²SCAN+rVV10 single points on the same structures for 1099 steps of smaller fragments without spin. Its barriers differed from our DFT code's by a mean 0.004 eV (0.6% of their mean size), and by at most 0.03."], "outcome": "On the lowest proposed path DFT couldn't converge this step's saddle, so the barrier is only an estimate, which may be too high or too low. The top is no stationary point: DFT relaxed it with its reacting coordinates held where PET-MAD's path was highest, and with springs on any other bond within the adsorbate that was about to part. ", "reaction_energy_eV": {"rev-vdW-DF2": -1.42, "r²SCAN+rVV10": -1.35, "optB88-vdW": -1.33, "RPBE": -1.31, "range": "0.11 eV, 8% of their mean size (0.09 eV without RPBE)", "signs": "agree"}, "in_rev-vdW-DF2": {"apart": {"Ni(CH2CHCH2)(Cp)*": "Ni to 1 Si; C to 1 Si", "H*": "H to 1 Si", "Ni(Cp)*": "Ni to 3 Ni and 4 Si; C to 1 Si", "CH3CHCH2*": "C to 1 Si (×2)"}, "at_the_top": {"bonds_to_the_slab_Å": {"Ni1–Si(s)": [2.21], "C7–Si(s)": [1.94], "H20–Ni(s)": [1.54], "H20–Si(s)": [1.79]}, "own_bonds_Å": {"C2–C5": 1.36, "C5–C7": 1.48, "Ni1–C10": 2.28, "Ni1–C12": 2.15, "C10–C12": 1.41, "Ni1–C14": 1.99, "C12–C14": 1.44, "Ni1–C16": 2.11, "C14–C16": 1.45, "Ni1–C18": 2.27, "C10–C18": 1.44, "C16–C18": 1.41}, "bader_charge_e": -0.93, "bader_charges_e": {"Ni1": 0.24, "C2": -0.11, "C5": -0.04, "C7": -0.58, "C10": -0.1, "C12": -0.1, "C14": -0.12, "C16": -0.1, "C18": -0.09}, "work_function_eV": {"clean": 4.74, "with_it": 4.01}, "d_band_centre_of_the_bonded_atoms_when_clean_eV": -2.67, "largest_move_of_a_slab_atom_Å": 0.15, "wavenumbers_cm-1": "49i 34 47 71 91 108 110 125 145 176 214 236 270 377 383 419 478 547 573 677 706 747 758 804 805 810 829 855 870 884 922 964 972 996 1009 1035 1036 1088 1108 1183 1235 1265 1307 1335 1370 1386 1407 1435 1558 1791 2922 2979 3051 3054 3097 3118 3131 3142 3147 3175"}}, "run_times": ["a search for a fragment's poses with the learned potential PET-MAD (127 atoms): 819 s on 16 vCPUs (AMD EPYC).", "a search for a step's saddles with the learned potential PET-MAD (128 atoms): 6,619 s on 16 vCPUs (AMD EPYC).", "rev-vdW-DF2 search for a saddle and its ends in our DFT code, with the learned potential PET-MAD choosing the steps (128 atoms): 7,641 s on 16 vCPUs (AMD EPYC).", "rev-vdW-DF2 relaxation of a slab in our DFT code (108 atoms): 33 s on 16 vCPUs (AMD EPYC).", "rev-vdW-DF2 single point on a slab in our DFT code, with a search for lower electronic states, 3 runs (108 to 128 atoms): 26 to 335 s each on 16 vCPUs (AMD EPYC).", "r²SCAN+rVV10 single point on a slab in our DFT code, with a search for lower electronic states, 2 runs (108 to 128 atoms): 154 to 183 s each on 16 vCPUs (AMD EPYC).", "optB88-vdW single point on a slab in our DFT code, with a search for lower electronic states, 2 runs (108 to 128 atoms): 47 to 91 s each on 16 vCPUs (AMD EPYC).", "RPBE single point on a slab in our DFT code, with a search for lower electronic states, 2 runs (108 to 128 atoms): 34 to 60 s each on 16 vCPUs (AMD EPYC).", "searches for saddles and their ends with a learned potential, and not DFT (128 atoms): 34 s on one shared H100.", "rev-vdW-DF2 force constants of an adsorbate by finite differences in our DFT code, 4 runs (128 atoms): 522 to 563 s each on 16 vCPUs (AMD EPYC)."]}